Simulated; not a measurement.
{"formula": "KDy(C2O4)(SO4)·H2O", "space_group": "P2_1/c", "property": "Bader charges", "method": {"name": "r²SCAN+rVV10, with Bader's analysis of the density", "program": "our DFT code", "known_error": "In our tests on ten compounds of lanthanides with 4f in the core, our DFT code's charge on the lanthanide was 0.03 to 0.08 e higher than VASP's, and no other element's differed by more."}, "notes": ["Sites are numbered by element in the order of the structure's list, and are given only where an element's atoms differ by 0.05 e or more.", "A Bader charge is not an oxidation state: in a salt it's usually smaller, and in an alloy it also counts how the atoms share the space.", "Our own script averages the atoms' charges, and gives any maximum of the density on a bond between two like atoms of a non-metal or metalloid to those atoms.", "The remaining notes are on the crystal's structure and ground state.", "Dy is calculated as trivalent, with its 4f electrons held in the core, so their moment and levels are left out. Its PAW file is pslibrary's, regenerated with an added f projector that was set by agreement with VASP.", "The gap in r²SCAN+rVV10 is usually too narrow, but the 4f levels that are left out, above all Pr's and Tb's, can really lie inside a wide gap, and make the real one narrower still."], "values": {"mean_charges_e": {"K": 0.89, "Dy": 2.33, "H": 0.64, "C": 1.76, "S": 4.11, "O": -1.35}, "charges_of_unlike_sites_e": {"O1": -1.44, "O2": -1.28, "O3": -1.29, "O4": -1.44, "O5": -1.28, "O6": -1.43, "O7": -1.28, "O8": -1.28, "O9": -1.44}, "mean_basin_volumes_Å3": {"K": 19.5, "Dy": 12.8, "H": 1.6, "C": 4.2, "S": 3.4, "O": 15.0}}, "structure": {"cell": {"a": 6.498, "b": 8.448, "c": 14.425, "beta": 112.99}, "sites": [["K", "4e", 0.0374, 0.1515, 0.3026], ["Dy", "4e", 0.3304, 0.244, 0.5858], ["H", "4e", 0.0344, 0.0368, 0.9213], ["H", "4e", 0.2695, 0.0334, 0.9172], ["C", "4e", 0.3659, 0.5332, 0.733], ["C", "4e", 0.4113, 0.0376, 0.7791], ["S", "4e", 0.2636, 0.6656, 0.0274], ["O", "4e", 0.0531, 0.7427, 0.961], ["O", "4e", 0.1766, 0.0931, 0.945], ["O", "4e", 0.2168, 0.052, 0.1707], ["O", "4e", 0.2466, 0.0068, 0.5034], ["O", "4e", 0.2625, 0.1278, 0.723], ["O", "4e", 0.3024, 0.6891, 0.1336], ["O", "4e", 0.3482, 0.6088, 0.804], ["O", "4e", 0.3942, 0.554, 0.3449], ["O", "4e", 0.4502, 0.7365, 1.0073]], "relaxed_in": "r²SCAN+rVV10", "starting_structure": "a calculated one from the Materials Project"}, "ground_state": {"method": "r²SCAN+rVV10", "program": "our DFT code", "energy_above_hull_meV_per_atom": 14, "magnetic_order_without_4f_moments": "none"}, "run_times": {"this_property": ["Our DFT code, r²SCAN+rVV10 single point with Bader charges (64 atoms, 60 k-points): 66 s on 16 vCPUs (AMD EPYC)."]}}